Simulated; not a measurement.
{"formula": "Ca2PdSi", "space_group": "P2_1/m", "property": "relaxed structure and formation energy", "method": {"name": "r²SCAN", "program": "dft", "known_error": "On alloys and other crystals with few anions or none in our tests, it missed measured formation enthalpies by 0.05 eV per atom and volumes by 1.5% on average. Its competing phases and elements may have used any of our builds. Put on one zero, their energies agreed within 0.13 meV per atom in nine of ten, but about one magnetic run in fifty ended in another state."}, "notes": ["A learned potential took the relaxation's first steps, and DFT finished it. No distortion of lower symmetry was looked for, except any that an order of spins or orbitals brings, so the crystal may be unstable against one.", "The hull is built from a list of measured and predicted phases of these elements, in the same method. Most of those were relaxed by a learned potential and then loosely by DFT, which in a few left the potential's cell as it was.", "In our tests the cohesive energies of 22 transition metals missed by 0.4 eV per atom on average, and a compound carries its elements' errors in proportion.", "The states at the Fermi level are averaged over about 0.1 eV.", "A label such as Ca1 counts that element's sites, in the structure's order.", "The formation energy is relative to fcc Ca, fcc Pd (ferromagnetic in r²SCAN, unlike the real metal; the moments lower that metal by about 10 meV per Pd atom) and diamond Si.", "Our list of phases has no other structure of this formula, so none was compared."], "structure": {"cell": {"a": 5.417, "b": 4.467, "c": 8.322, "beta": 101.33}, "sites": [["Ca", "2e", 0.2177, 0.25, 0.4205], ["Ca", "2e", 0.7174, 0.25, 0.9336], ["Pd", "2e", 0.6803, 0.25, 0.2743], ["Si", "2e", 0.1791, 0.25, 0.7713]], "relaxed_in": "r²SCAN", "before_relaxation": {"source": "a calculated one from the Alexandria database", "space_group": "P2_1/m", "cell": {"a": 5.557, "b": 4.349, "c": 8.431, "beta": 103.26}, "sites": [["Ca", "2e", 0.2153, 0.25, 0.4253], ["Ca", "2e", 0.7159, 0.25, 0.9305], ["Pd", "2e", 0.6713, 0.25, 0.2761], ["Si", "2e", 0.1681, 0.25, 0.7756]]}}, "values": {"formation_energy_eV_per_atom": -0.672, "energy_above_hull_meV_per_atom": 51, "cohesive_energy_eV_per_atom": 3.91, "band_gap_eV": 0.0, "states_at_fermi_level_per_eV_per_atom": 0.28, "unenhanced_sommerfeld_coefficient_mJ_per_K2_per_mol_of_atoms": 0.65, "density_g_per_cm3": 3.61, "volume_Å3_per_atom": 24.68, "magnetic_order": "none", "dimensions_of_bonding": 3, "is_polar": false, "nearest_neighbours_Å": {"Pd–Si": 2.41, "Ca–Pd": 2.88}, "neighbours": {"Ca1": "4 Pd (1 at 2.93, 1 at 2.99 and 2 at 3.35 Å), 3 Si (1 at 2.97 and 2 at 3.29 Å) and 6 Ca (2 at 3.68, 2 at 3.77 and 2 at 3.81 Å)", "Ca2": "3 Pd (1 at 2.88 and 2 at 3.34 Å), 4 Si (1 at 2.96, 1 at 3.07 and 2 at 3.29 Å) and 6 Ca (2 at 3.57, 2 at 3.77 and 2 at 3.78 Å)", "Pd": "2 Si at 2.41 Å (135° apart) and 7 Ca at 2.88 to 3.35 Å", "Si": "2 Pd at 2.41 Å (135° apart) and 7 Ca at 2.96 to 3.29 Å"}, "lowest_mixture_of_other_formulas": [{"formula": "Ca2Pd2Si", "space_group": "Fdd2", "share_of_atoms": 0.625, "formation_energy_eV_per_atom": -0.829, "structure_is_by_analogy": true}, {"formula": "Ca2Si", "space_group": "Pnma", "share_of_atoms": 0.375, "formation_energy_eV_per_atom": -0.544, "structure_is_from": "the Materials Project"}], "energy_above_that_mixture_meV_per_atom": 51}, "notes_on_the_results": {"notes": ["The relaxed crystal is itself among the listed phases, one from Alexandria.", "No moments survive from a start with parallel spins.", "It has no gap, as the valence and conduction bands overlap, by at least 0.59 eV."]}, "run_times": {"relaxation_and_ground_state": ["The learned potential PET-MAD, first guess at the structure, which DFT may not use (8 atoms): 16 s on 4 vCPUs (AMD EPYC).", "r²SCAN single point, 3 runs (8 atoms): from 8 s (168 k-points, light settings) to 16 s (168 k-points, spin-polarised, light settings) on 4 vCPUs (AMD EPYC), summing to 36 s.", "r²SCAN single point (8 atoms, 432 k-points): 11 s on 16 vCPUs (AMD EPYC).", "r²SCAN relaxation (8 atoms, 210 k-points, 8 steps): 15 s on 16 vCPUs (AMD EPYC).", "r²SCAN single point with band energies, 2 runs (8 atoms, 240 k-points): 11 s (bands at 333 k-points) and 20 s (bands at 1,110 k-points) on 16 vCPUs (AMD EPYC).", "r²SCAN single point with band energies, 2 runs (8 atoms, 240 k-points): 15 s (bands at 15 k-points) and 16 s (bands at 40 k-points) on 4 vCPUs (AMD EPYC).", "Together these used 21 vCPU-minutes."]}}